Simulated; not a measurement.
{"formula": "C12H14N2O10U", "space_group": "P-1", "property": "Bader charges", "method": {"name": "r²SCAN+rVV10, with Bader's analysis of the density", "program": "our DFT code", "known_error": "In our tests on over 100 crystals, our DFT code's and VASP's mean charges of an element differed by 0.01 e in the median, and by about 0.3 e at most, in perchlorates, where our DFT code's match a calculation with all the electrons."}, "notes": ["Sites are numbered by element in the order of the structure's list, and are given only where an element's atoms differ by 0.05 e or more.", "A Bader charge is not an oxidation state: in a salt it's usually smaller, and in an alloy it also counts how the atoms share the space.", "Our own script averages the atoms' charges, and gives any maximum of the density on a bond between two like atoms of a non-metal or metalloid to those atoms.", "The values leave out spin–orbit coupling.", "The remaining notes are on the crystal's structure and ground state.", "The gap in r²SCAN+rVV10 is typically 20 to 30% too narrow, by our tests.", "With spin–orbit coupling a gap in r²SCAN+rVV10 is usually too narrow, so it needn't be nearer the real one than the gap without."], "caution": "The crystal's structure or ground state is in some doubt; see the notes after the results.", "values": {"mean_charges_e": {"N": -1.31, "H": 0.41, "U": 3.12, "C": 0.47, "O": -1.19}, "charges_of_unlike_sites_e": {"H1": 0.11, "H2": 0.62, "H3": 0.64, "H4": 0.62, "H5": 0.63, "H6": 0.65, "H7": 0.63, "H8": 0.1, "H9": 0.65, "H10": 0.12, "H11": 0.63, "H12": 0.11, "H13": 0.11, "H14": 0.09, "C1": -0.02, "C2": 0.54, "C3": -0.01, "C4": -0.01, "C5": 0.59, "C6": 1.72, "C7": 0.6, "C8": 1.73, "C9": 0.0, "C10": 0.0, "C11": -0.01, "C12": 0.54, "O1": -1.26, "O2": -1.28, "O3": -1.26, "O4": -1.29, "O5": -1.24, "O6": -0.95, "O7": -1.25, "O8": -1.24, "O9": -0.9, "O10": -1.24}, "mean_basin_volumes_Å3": {"N": 15.7, "H": 3.8, "U": 14.6, "C": 9.3, "O": 17.2}}, "structure": {"cell": {"a": 9.098, "b": 9.637, "c": 10.411, "alpha": 83.76, "beta": 64.99, "gamma": 85.32}, "sites": [["N", "2i", 0.0656, 0.2872, 0.4607], ["N", "2i", 0.3511, 0.4429, 0.1979], ["H", "2i", -0.0033, 0.0365, 0.2282], ["H", "2i", 0.0482, 0.4519, 0.7277], ["H", "2i", 0.097, 0.6319, 0.9973], ["H", "2i", 0.1091, 0.3772, 0.585], ["H", "2i", 0.0648, 0.4062, 0.0995], ["H", "2i", 0.1033, 0.2214, 0.9118], ["H", "2i", 0.1393, 0.7678, 0.8898], ["H", "2i", 0.1729, 0.7401, 0.3973], ["H", "2i", 0.18, 0.2777, 0.7471], ["H", "2i", 0.23, 0.8976, 0.5438], ["H", "2i", 0.2027, 0.4681, 0.1339], ["H", "2i", 0.3368, 0.4049, 0.7893], ["H", "2i", 0.366, 0.6052, 0.6079], ["H", "2i", 0.4792, 0.6163, 0.0873], ["U", "2i", 0.4213, 0.0409, 0.7803], ["C", "2i", 0.0146, 0.1075, 0.2938], ["C", "2i", 0.0791, 0.7681, 0.4987], ["C", "2i", 0.1109, 0.8563, 0.5799], ["C", "2i", 0.1668, 0.1622, 0.2514], ["C", "2i", 0.1857, 0.2545, 0.3376], ["C", "2i", 0.3058, 0.1179, 0.1211], ["C", "2i", 0.3341, 0.336, 0.2954], ["C", "2i", 0.4235, 0.1839, 0.4609], ["C", "2i", 0.4278, 0.481, 0.764], ["C", "2i", 0.436, 0.3129, 0.3655], ["C", "2i", 0.4451, 0.5918, 0.6627], ["C", "2i", 0.4693, 0.5314, 0.1676], ["O", "2i", 0.0525, 0.7059, 0.9489], ["O", "2i", 0.1066, 0.4917, 0.1119], ["O", "2i", 0.144, 0.4086, 0.6546], ["O", "2i", 0.1937, 0.2051, 0.819], ["O", "2i", 0.2744, 0.0769, 0.0252], ["O", "2i", 0.2839, 0.9115, 0.7924], ["O", "2i", 0.397, 0.0716, 0.4213], ["O", "2i", 0.4421, 0.1916, 0.572], ["O", "2i", 0.4322, 0.8432, 0.2288], ["O", "2i", 0.4477, 0.1222, 0.1147]], "relaxed_in": "r²SCAN+rVV10", "starting_structure": "a measured one from the Crystallography Open Database"}, "ground_state": {"method": "r²SCAN+rVV10", "program": "our DFT code", "energy_above_hull_meV_per_atom": 170, "magnetic_order": "none"}, "notes_on_the_results": {"notes": ["The basins leave out 7% of the cell, where the density is under 0.001 electrons per bohr³.", "The remaining notes are on the crystal's structure and ground state.", "Its volume ends 5% smaller than in the measured structure from which it began. The calculation leaves out thermal and zero-point expansion.", "The ground state's band edges weren't searched for again with spin–orbit coupling, so its gap with that may be too wide."]}, "run_times": {"this_property": ["Our DFT code, r²SCAN+rVV10 single point with Bader charges (78 atoms, 48 k-points): 72 s on 16 vCPUs (AMD EPYC)."]}}